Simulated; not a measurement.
{"formula": "Cu2ZnGeTe3S", "space_group": "Cm", "property": "phonon spectrum", "method": {"name": "harmonic phonons by finite displacements in r²SCAN+rVV10", "program": "The DFT code for the forces and phonopy 4.13 for the dynamical matrices, with our own scripts for the force constants, their interpolation and the sums", "known_error": "In our tests on crystals that r²SCAN makes metals without moments, the entropy at 298 K was typically 2% from the measured one and at worst 13% too low (13 crystals), the highest optical frequency at Γ, without any longitudinal shift, typically 4% and at worst 14% (14), and the zone's boundary wasn't tested. Those tests had phonopy's usual interpolation, and not this one, which hasn't been tested against measurement. It's least sure for the softest sound waves, which it can make too stiff or too soft, and so for the displacements, above all in layers, chains or molecules."}, "notes": ["The force constants are from frozen waves at 6 distinct wavevectors, on a superlattice that is at least 11 Å across.", "The electrons are smeared by 0.15 eV, which weakens any anomaly that comes from the Fermi surface.", "The sums over the modes are given whether or not the crystal survives to each temperature, and leave out anharmonicity, thermal expansion and the electrons' part.", "The k-points can move a metal's low modes far: in our tests a denser mesh raised one by half in one metal, and made a large imaginary one real in another.", "An instability that the Fermi surface causes between the calculated wavevectors could be missed, as could a weak one to a uniform strain.", "The Debye temperature is that of a Debye spectrum with the same mean frequency, and can lie far from the usual one, which rests on the sound waves.", "Wavevectors q are in the reciprocal axes of the conventional cell. After ≡ comes the shortest equivalent one.", "The values leave out spin–orbit coupling.", "The remaining notes are on the crystal's structure and ground state.", "r²SCAN+rVV10 puts Cu's and Ag's filled d levels too high, so such a compound's gap is typically 0.6 to 1.1 eV too narrow, and can close."], "caution": "Some of these results are doubtful; see the notes after them.", "structure": {"cell": {"a": 8.185, "b": 8.263, "c": 7.051, "beta": 124.96}, "sites": [["Cu", "4b", 0, 0.2235, 0], ["Zn", "2a", 0.4655, 0, 0.4591], ["Ge", "2a", 0.0059, 0, 0.4673], ["Te", "2a", 0.613, 0, 0.2034], ["Te", "4b", 0.1221, 0.2503, 0.7407], ["S", "2a", 0.112, 0, 0.2246]], "relaxed_in": "r²SCAN+rVV10", "starting_structure": "a calculated one from the Open Quantum Materials Database"}, "values": {"has_imaginary_modes": false, "highest_frequency_cm-1": 318, "optical_frequencies_at_gamma_cm-1": [57, 59, 75, 82, 85, 91, 139, 147, 153, 160, 162, 169, 171, 177, 177, 188, 222, 224, 284, 291, 310], "frequencies_at_zone_boundary_cm-1": {"q = (1, 0, 1/2)": [39, 46, 49, 51, 53, 57, 76, 80, 124, 134, 143, 145, 159, 167, 169, 174, 177, 178, 190, 223, 228, 288, 297, 314], "q = (1, 0, 0) ≡ (0, 1, 0)": [43, 44, 46, 48, 54, 64, 79, 83, 126, 129, 135, 149, 161, 164, 174, 176, 176, 185, 187, 224, 224, 285, 292, 312], "q = (0, 0, 1/2)": [43, 51, 52, 57, 64, 68, 70, 73, 97, 117, 149, 156, 159, 164, 174, 174, 176, 177, 193, 227, 227, 286, 295, 318], "q = (1/2, 1/2, 1/2)": [51, 54, 59, 65, 71, 75, 85, 87, 104, 121, 138, 144, 153, 161, 170, 174, 178, 181, 190, 216, 226, 289, 297, 315], "q = (1/2, 1/2, 0)": [52, 54, 62, 65, 67, 76, 87, 87, 105, 117, 136, 143, 155, 163, 171, 174, 179, 182, 188, 219, 226, 290, 295, 311]}, "dispersion_cm-1": {"(ζ, 0, 0)": {"ζ = 0": [0, 0, 0, 57, 59, 75, 82, 85, 91, 139, 147, 153, 160, 162, 169, 171, 177, 177, 188, 222, 224, 284, 291, 310], "ζ = 1/4*": [24, 27, 50, 59, 67, 69, 77, 81, 92, 138, 143, 150, 159, 162, 172, 174, 177, 178, 186, 224, 224, 286, 292, 310], "ζ = 1/2*": [40, 44, 56, 61, 65, 77, 77, 85, 99, 133, 138, 142, 158, 165, 173, 176, 179, 179, 187, 223, 226, 289, 294, 311], "ζ = 3/4*": [44, 49, 50, 53, 62, 69, 75, 78, 126, 130, 134, 143, 159, 165, 173, 177, 178, 180, 189, 224, 225, 287, 293, 311], "ζ = 1": [43, 44, 46, 48, 54, 64, 79, 83, 126, 129, 135, 149, 161, 164, 174, 176, 176, 185, 187, 224, 224, 285, 292, 312]}, "(0, ζ, 0)": {"ζ = 0": [0, 0, 0, 57, 59, 75, 82, 85, 91, 139, 147, 153, 160, 162, 169, 171, 177, 177, 188, 222, 224, 284, 291, 310], "ζ = 1/4*": [19, 24, 42, 58, 64, 72, 80, 86, 91, 137, 146, 153, 157, 162, 169, 172, 177, 179, 187, 222, 224, 285, 291, 310], "ζ = 1/2*": [33, 46, 57, 61, 64, 76, 77, 83, 92, 135, 145, 148, 158, 163, 171, 174, 177, 182, 185, 220, 225, 286, 293, 311], "ζ = 3/4*": [41, 50, 56, 56, 58, 64, 70, 89, 109, 134, 139, 148, 160, 164, 174, 175, 177, 184, 186, 222, 225, 286, 293, 311], "ζ = 1": [43, 44, 46, 48, 54, 64, 79, 83, 126, 129, 135, 149, 161, 164, 174, 176, 176, 185, 187, 224, 224, 285, 292, 312]}, "(0, 0, ζ)": {"ζ = 0": [0, 0, 0, 57, 59, 75, 82, 85, 91, 139, 147, 153, 160, 162, 169, 171, 177, 177, 188, 222, 224, 284, 291, 310], "ζ = 1/8*": [17, 17, 28, 57, 59, 73, 81, 83, 89, 139, 148, 154, 159, 161, 170, 172, 177, 177, 188, 223, 225, 285, 291, 311], "ζ = 1/4*": [31, 32, 53, 57, 59, 69, 76, 78, 85, 137, 149, 155, 157, 163, 172, 172, 177, 177, 190, 225, 225, 285, 293, 314], "ζ = 3/8*": [40, 44, 55, 57, 65, 71, 71, 73, 87, 127, 149, 155, 159, 164, 173, 173, 176, 177, 192, 226, 226, 286, 295, 317], "ζ = 1/2": [43, 51, 52, 57, 64, 68, 70, 73, 97, 117, 149, 156, 159, 164, 174, 174, 176, 177, 193, 227, 227, 286, 295, 318]}}, "density_of_states": {"bin_width_cm-1": 20, "percent_of_modes": [0, 2, 13, 15, 6, 2, 7, 10, 18, 7, 1, 7, 0, 0, 8, 4]}, "mean_frequency_cm-1": 149, "mean_frequency_by_element_cm-1": {"Cu": 129, "Zn": 135, "Ge": 179, "Te": 119, "S": 261}, "debye_temperature_of_the_mean_frequency_K": 286, "widest_gap_cm-1": 56, "branch_groups": [{"branches": 19, "range_cm-1": [0, 193], "kinetic_energy_percent": {"Te": 44, "Cu": 30, "Zn": 15}}, {"branches": 2, "range_cm-1": [216, 228], "kinetic_energy_percent": {"Ge": 69, "Te": 27}}, {"branches": 2, "range_cm-1": [284, 297], "kinetic_energy_percent": {"S": 83}}, {"branches": 1, "range_cm-1": [310, 318], "kinetic_energy_percent": {"S": 74, "Ge": 23}}], "zero_point_energy_meV_per_atom": 27.7, "vibrational_free_energy_meV_per_atom": {"50 K": 27, "100 K": 21, "200 K": -2, "298 K": -36, "600 K": -183, "1000 K": -439}, "vibrational_entropy_J_per_K_mol_atoms": {"50 K": 5.6, "100 K": 14.8, "200 K": 28.6, "298 K": 37.8, "600 K": 54.8, "1000 K": 67.4}, "isochoric_heat_capacity_J_per_K_mol_atoms": {"50 K": 9.3, "100 K": 17.1, "200 K": 22.3, "298 K": 23.7, "600 K": 24.6, "1000 K": 24.8}, "isochoric_specific_heat_at_298_K_J_per_g_K": 0.278, "mean_on_site_force_constant_N_per_m": {"Cu": 75, "Zn": 83, "Ge": 163, "Te": 132, "S": 140}, "rms_displacement_along_one_axis_at_298_K_Å": {"Cu": 0.124, "Zn": 0.118, "Ge": 0.096, "Te": 0.099, "S": 0.099}, "rms_displacement_along_one_axis_at_0_K_Å": {"Cu": 0.052, "Zn": 0.05, "Ge": 0.042, "Te": 0.039, "S": 0.051}, "rms_displacement_by_axis_at_298_K_Å": {"Cu": {"a": 0.125, "b": 0.123, "c": 0.125}, "Zn": {"a": 0.119, "b": 0.116, "c": 0.12}, "Ge": {"a": 0.099, "b": 0.096, "c": 0.095}, "Te": {"a": 0.102, "b": 0.098, "c": 0.1}, "S": {"a": 0.098, "b": 0.102, "c": 0.097}}}, "ground_state": {"method": "r²SCAN+rVV10", "program": "dft", "energy_above_hull_meV_per_atom": 61, "magnetic_order": "none"}, "notes_on_the_results": {"notes": ["For the interpolation, each force constant is shared among its pair's periodic images, with weights that fall as the seventh power of their distance, and the shares are then adjusted to meet Born and Huang's conditions of rotational invariance and zero stress. That leaves the modes at the superlattice's own wavevectors as they were calculated.", "The zone's boundary is listed only where a wave doubles the cell. The softest mode there has 61% of its kinetic energy on Te and 39% on Cu, and moves the atoms mostly along a. Cu moves furthest.", "It's calculated as a metal, without LO–TO splitting, so if the real crystal has a gap, the top of each band of modes may be too low.", "The dispersion's lines are in the reciprocal axes of the conventional cell, and run from Γ up to the wave that doubles the primitive cell. A point with * is interpolated, which is least sure for the lowest branches, and can make a real mode imaginary, or an imaginary one real."]}, "run_times": {"this_property": ["r²SCAN+rVV10 single point, 121 runs: from 22 s (8 atoms, 480 k-points) to 70 s (16 atoms, 240 k-points) on 16 vCPUs (AMD EPYC), summing to 95 min.", "phonopy, phonon spectrum and thermal properties from given force constants (8 atoms): 2 s on 4 vCPUs (AMD EPYC).", "phonopy, phonon spectrum and thermal properties from given force constants (8 atoms): 1 s on 1 vCPU (Intel Xeon).", "phonopy, phonon density of states from given force constants (8 atoms): 1 s on 1 vCPU (Intel Xeon).", "phonopy, phonon dispersion from given force constants (8 atoms): 1 s on 1 vCPU (Intel Xeon).", "Together these used 25 vCPU-hours."]}}